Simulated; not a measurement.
{"title": "HF splitting its H–F bond, from starts over GaF and P, on bare GaP(110) (after 1 HF)", "sort": "a cation's further halogenation", "process": "chemical etching, by neutral molecules or atoms in a vacuum, with no ions, light or solvent", "equation": "*GaF + HF(g) → *GaF–F + H (on 1 P)", "notation": "A star marks an atom that is bound to the rest of the solid, a dot a dangling bond, and (g) one molecule or atom in the gas. A cation is written with every halogen that touches it, shared ones included, and without its other anions, so that isn't its valence.", "surface": "bare GaP(110). The surface had already been through *Ga + *P + HF(g) → *Ga–F + *P–H. Each earlier step gave the lowest such product that a search found, whatever its barrier.", "molecules": ["HF, hydrogen fluoride"], "series": [{"series": "A molecule parts over two of the surface's atoms (the etchant: HF; the proton's relay: none; the earlier steps: 1 × HF on one cation; the atoms to which its halves are drawn: a cation and P)", "what_changes": "the surface and its site", "here": "bare GaP(110); Ga and P"}, {"series": "A molecule parts over two of the surface's atoms (the etchant: HF; the proton's relay: none; the surface: bare GaP(110); the atoms to which its halves are drawn: Ga and P; the earlier steps' gas: HF)", "what_changes": "the number of earlier steps on that atom", "here": "1"}, {"series": "A molecule parts over two of the surface's atoms (the etchant: HX; the proton's relay: none; the surface: bare GaP(110); the earlier steps: 1 × HX on one Ga; the atoms to which its halves are drawn: Ga and P)", "what_changes": "the halogen X", "here": "F"}], "method": {"slab": "The slab was cut from the bulk crystal, with 5 atomic layers and a bare, relaxed back. The lowest 2 are held. For this record DFT relaxed all but the 24 held atoms of the slab's 62 (Ga₃₀P₃₀HF), in a periodic cell of 11.53 by 10.87 Å at 90° (1.25 nm²) that is 25 Å high.", "dft": "Plane-wave PAW DFT, with a cutoff of 570 eV (around which the plane waves fade out), a 2×2 mesh of k-points shifted from Γ by 0.5 and 0.5 of a step, Gaussian smearing of 0.01 eV and a dipole correction. Each gas is one molecule in a box, at the same cutoff. Structures were converged on r²SCAN+rVV10's own forces, to 0.03 eV/Å unless a doubt says otherwise, by our optimiser, in which a learned potential only chooses the next point. Each energy is then a single point with a search for lower electronic states, magnetic ones included. The values in HSE06-D3(BJ), rev-vdW-DF2, RPBE and ωB97M-V are such single points on r²SCAN+rVV10's structures, and not those methods' own minima or saddles. RPBE has no dispersion term, so can put a state that dispersion binds, as it does a large adsorbed molecule, far too high.", "search": "Paths were searched with the potential PET-MAD (PET-MAD-S 1.6, learned from r²SCAN without spin), with D3(BJ) added. From 4 choices of reacting atoms it relaxed 96 poses with the bonds half made, tried to climb from 10 of them to saddles, and drove the bonds from 10 other starts, and found 17 paths, repeats included. The choices were of these sorts: over two bonded atoms; over two atoms that aren't bonded. 6 of the lowest paths were then tried in DFT. The record gives one that runs downhill from the gas if there is one, and otherwise the lowest, preferring those without side reactions. Each saddle has a negative curvature in DFT, and was followed down on both sides. A lower path, or another reaction altogether, may exist. Any barrier between the gas and the path's start wasn't searched for in DFT. Beside those counts, a second search from 27 new starts, with another learned potential, offered DFT two further paths.", "zero_point_terms": "They are harmonic, from the vibrations of 12 atoms at and around the reacting bonds, with all the others held.", "warnings": "The optimiser's points go through the program's interface for dynamics, which can warn of a trajectory's energy whenever the search jumps to an unrelated structure. A real change of electronic state at a given structure shows against its single point, and is then listed as a doubt."}, "known_errors": ["This sort of step hasn't been checked against measurements. Where 17 saddles from the same search were set against experiments, mostly for small molecules on silicon and metals, r²SCAN+rVV10's energy from the gas was off by 0.38 eV on average (70% of their mean size), and too low in 16.", "In a random 44 steps with a whole barrier, a harder search from another seed moved that by a mean 0.04 eV (3%), and lowered no highest saddle by over 0.05 eV, but in two it found only a barrier 0.3 or 0.5 eV (5 or 48%) higher. Of eight with a partial or stray path, it lowered one by 1.05 eV (75% of those barriers' mean). Of 11 with no barrier, it gave a saddle in one. ", "Energies are electronic ones, extrapolated to no smearing, with no zero-point, thermal or entropy terms and no spin–orbit coupling. They hold for this slab and coverage, and the slab's size wasn't varied for this case.", "A surface that earlier steps prepared may not be in its lowest form. "], "doubts": ["Some of these results are doubtful; see the notes after them."], "reacting_bonds": {"mechanism_searched": "The molecule's F goes to Ga. Its H is drawn towards P, but may end elsewhere.", "site_and_mechanism": "over two atoms that aren't bonded", "bonds_to_form": ["Ga49–F63"], "bonds_to_break": ["F63–H64"], "pairs_that_the_search_drew_together": ["P56–H64"]}, "outcome": "One saddle was found on the path. The reacting atom loses a halogen on the way, so the path doesn't end in the named product.", "values": [{"quantity": "barrier, on a path to another product", "definition": "The energy of the saddle less that of the adsorbed complex. The path itself starts 0.27 eV above the latter, and no barrier between those two was calculated.", "eV": {"r²SCAN+rVV10": 1.44, "HSE06-D3(BJ)": 1.53, "rev-vdW-DF2": 1.32, "RPBE": 1.35, "ωB97M-V": 1.6}, "agreement": "The slab's 4 methods with dispersion span 0.28 eV, or 19% of r²SCAN+rVV10's value.", "zero_point_term_to_add_eV": {"r²SCAN+rVV10": -0.08}}, {"quantity": "saddle's energy from the gas, on a path to another product", "definition": "The energy of the saddle less that of the reactants apart. It's negative where the saddle lies below the gas's level.", "eV": {"r²SCAN+rVV10": 0.36, "HSE06-D3(BJ)": 0.58, "rev-vdW-DF2": 0.39, "RPBE": 0.83, "ωB97M-V": 0.61}, "agreement": "The slab's 4 methods with dispersion agree on the sign, and span 0.25 eV, or 69% of r²SCAN+rVV10's value. RPBE, without dispersion, has the same sign as r²SCAN+rVV10.", "zero_point_term_to_add_eV": {"r²SCAN+rVV10": -0.06}}, {"quantity": "reverse barrier, with further reactions", "definition": "The energy of the saddle less that of the path's end. It isn't that of the equation as written, since other bonds have changed too (in the path's end, Ga49–F61 parted).", "eV": {"r²SCAN+rVV10": 1.37, "HSE06-D3(BJ)": 1.43, "rev-vdW-DF2": 1.27, "RPBE": 1.39, "ωB97M-V": 1.52}, "agreement": "The slab's 4 methods with dispersion span 0.25 eV, or 18% of r²SCAN+rVV10's value.", "zero_point_term_to_add_eV": {"r²SCAN+rVV10": -0.08}}, {"quantity": "adsorption energy", "definition": "The energy of the adsorbed complex less that of the reactants apart. It's negative where the gas binds, before it reacts. Only places near the reacting sites were searched.", "eV": {"r²SCAN+rVV10": -1.07, "HSE06-D3(BJ)": -0.95, "rev-vdW-DF2": -0.92, "RPBE": -0.52, "ωB97M-V": -1.0}, "agreement": "The slab's 4 methods with dispersion agree on the sign, and span 0.15 eV, or 14% of r²SCAN+rVV10's value. RPBE, without dispersion, has the same sign as r²SCAN+rVV10.", "zero_point_term_to_add_eV": {"r²SCAN+rVV10": 0.02}}, {"quantity": "reaction energy, with further reactions", "definition": "The energy of the path's end less that of the reactants apart. It's negative where the step releases energy. The product is the minimum in which this path ends, and may not be the lowest. It isn't that of the equation as written, since other bonds have changed too (in the path's end, Ga49–F61 parted).", "eV": {"r²SCAN+rVV10": -1.01, "HSE06-D3(BJ)": -0.84, "rev-vdW-DF2": -0.87, "RPBE": -0.56, "ωB97M-V": -0.91}, "agreement": "The slab's 4 methods with dispersion agree on the sign, and span 0.17 eV, or 17% of r²SCAN+rVV10's value. RPBE, without dispersion, has the same sign as r²SCAN+rVV10.", "zero_point_term_to_add_eV": {"r²SCAN+rVV10": 0.02}}], "states": {"about": "All of these are r²SCAN+rVV10's, unless a key names another method. An atom's number is its place in the cell, and a bonded neighbour is any atom within about 1.3 times the sum of the covalent radii, which at a saddle can be a mere contact. Energies count from the surface before the step, with any arriving gas far away. An imaginary wavenumber is from DFT's curvature along a direction that the optimiser's model gave, so its size is a lower limit. Stiff vibrations are the harmonic ones above 1300 cm⁻¹, of the atoms around the reacting bonds alone. A slab's gap and edges are those of the whole thin slab at its k-points, surface states and underside included, so they aren't the material's own. Those points omit Γ, so they can overstate even the slab's gap, and serve only to compare states. Where a molecule has no bound empty level, its LUMO is a state of its box. The dipole is the whole cell's, and is positive where its positive end is on top.", "in_order": [{"state": "the surface before the step", "is": "a minimum", "stiff_vibrations_per_cm": [2409], "bonded_neighbours_Å": {"Ga49": "F61 1.77, P59 2.33, P43 2.36, P55 2.43", "P56": "Ga52 2.31, Ga50 2.31, Ga39 2.37"}, "bader_charges_e": {"Ga49": 1.25, "P56": -0.75}, "gap_eV": {"r²SCAN+rVV10": 1.86, "HSE06-D3(BJ)": 2.29}, "band_edges_from_the_vacuum_eV": {"r²SCAN+rVV10": {"highest_filled": -6.06, "lowest_empty": -4.2}, "HSE06-D3(BJ)": {"highest_filled": -6.3, "lowest_empty": -4.01}}, "dipole_e_Å": -0.14}, {"state": "the arriving gas", "is": "a molecule of HF", "lengths_Å": {"F63–H64": 0.92}, "stiff_vibrations_per_cm": [4095], "bonded_neighbours_Å": {"F63": "H64 0.92", "H64": "F63 0.92"}, "bader_charges_e": {"F63": -0.72, "H64": 0.72}, "homo_lumo_gap_eV": {"r²SCAN+rVV10": 9.73, "HSE06-D3(BJ)": 10.74}}, {"state": "the adsorbed complex", "is": "a minimum off the path, the lowest that was found with the gas whole, which may lie at another site", "energy_eV": -1.07, "lengths_Å": {"F63–H64": 1.13, "F63–Ga51": 1.99, "H64–F61": 1.19}, "stiff_vibrations_per_cm": [1312, 2407], "bonded_neighbours_Å": {"Ga51": "F63 1.99, P57 2.33, P45 2.33, P55 2.36", "F61": "H64 1.19, Ga49 1.96", "F63": "H64 1.13, Ga51 1.99", "H64": "F63 1.13, F61 1.19"}, "bader_charges_e": {"Ga51": 1.1, "F61": -0.76, "F63": -0.77, "H64": 0.73, "sum over the atoms from the gas": -0.03}, "gap_eV": {"r²SCAN+rVV10": 1.88, "HSE06-D3(BJ)": 2.31}, "dipole_e_Å": -0.02, "other_bonds_since_the_reactants": "Ga51–F63 and F61–H64 formed"}, {"state": "the path's start", "is": "a minimum", "energy_eV": -0.8, "lengths_Å": {"Ga49–F63": 4.01, "F63–H64": 0.98, "P56–H64": 2.19}, "other_bonds_since_the_reactants": "Ga51–F63 formed"}, {"state": "the saddle", "is": "a saddle", "energy_eV": 0.36, "lengths_Å": {"Ga49–F63": 2.04, "F63–H64": 1.39, "P56–H64": 1.55}, "angles_deg": {"H64–F63–Ga49": 127}, "imaginary_wavenumber_per_cm": 502, "stiff_vibrations_per_cm": [2394], "bonded_neighbours_Å": {"Ga49": "F61 1.79, F63 2.04, P43 2.39, P59 2.45, P55 2.52", "P56": "H64 1.55, Ga50 2.33, Ga52 2.34, Ga39 2.40", "F63": "Ga49 2.04", "H64": "P56 1.55"}, "bader_charges_e": {"Ga49": 1.46, "P56": -0.7, "F63": -0.76, "H64": 0.24, "sum over the atoms from the gas": -0.51}, "gap_eV": {"r²SCAN+rVV10": 1.6, "HSE06-D3(BJ)": 2.05}, "dipole_e_Å": -0.16}, {"state": "the path's end", "is": "a minimum", "energy_eV": -1.01, "lengths_Å": {"Ga49–F63": 1.79, "F63–H64": 2.69, "P56–H64": 1.41}, "stiff_vibrations_per_cm": [2407, 2419], "bonded_neighbours_Å": {"Ga49": "F63 1.79, P59 2.31, P43 2.38, P55 2.43", "P56": "H64 1.41, Ga50 2.36, Ga52 2.36, Ga39 2.41", "F63": "Ga49 1.79", "H64": "P56 1.41"}, "bader_charges_e": {"Ga49": 1.24, "P56": -0.13, "F63": -0.76, "H64": -0.43, "sum over the atoms from the gas": -1.19}, "gap_eV": {"r²SCAN+rVV10": 1.78, "HSE06-D3(BJ)": 2.23}, "dipole_e_Å": -0.24, "other_bonds_since_the_reactants": "Ga53–F61 formed, and Ga49–F61 parted"}]}, "structures": {"about": "Positions in Å of the reacting groups and the atoms that hold them, with the vacuum along +z. The minima and saddles are r²SCAN+rVV10's. The slab is periodic in its plane, so two bonded atoms may be printed a cell apart.", "the path's start": "Ga39 5.74 -2.72 11.97; P43 3.83 -1.35 11.96; Ga49 3.68 0.03 13.86; Ga50 3.83 -5.00 13.52; Ga51 7.76 0.13 13.63; Ga52 7.74 -5.05 13.47; P55 5.73 1.29 13.78; P56 5.82 -3.89 14.05; P59 1.90 1.51 14.14; F61 3.95 -1.08 15.23; F63 7.22 -1.32 15.17; H64 6.63 -2.06 14.94", "the saddle": "Ga39 5.72 -2.71 11.90; P43 3.83 -1.36 11.99; Ga49 3.77 -0.24 14.09; Ga50 3.68 -5.10 13.48; Ga51 7.81 0.32 13.52; Ga52 7.78 -5.05 13.49; P55 5.74 1.32 13.83; P56 5.72 -4.05 13.90; P59 2.05 1.51 14.11; F61 2.77 -1.18 15.25; F63 5.33 -1.33 14.81; H64 5.55 -2.69 14.64", "the path's end": "Ga39 5.73 -2.65 11.91; P43 3.81 -1.33 11.97; Ga49 3.67 0.03 13.91; Ga50 3.62 -5.14 13.47; Ga51 7.88 0.34 13.52; Ga52 7.88 -5.13 13.47; P55 5.76 1.28 13.80; P56 5.75 -4.16 13.79; P59 1.92 1.51 14.17; F61 -0.09 -1.10 15.20; F63 4.06 -1.16 15.19; H64 5.72 -3.27 14.89"}, "notes_on_the_results": {"doubts": ["By the path's end, Ga49–F61 parted too. The search didn't ask for that, and the energies include it."]}, "run_times": ["search for the lowest product with the learned potential PET-MAD and D3(BJ), 2 runs (62 to 64 atoms): 105 to 141 s each on 16 vCPUs (AMD EPYC, Intel Xeon).", "r²SCAN+rVV10 relaxation, with the learned potential PET-MAD choosing the steps, 8 runs (60 to 64 atoms): 43 to 284 s each on 16 vCPUs (AMD EPYC, Intel Xeon).", "r²SCAN+rVV10 single point, with a search for lower electronic states, 11 runs (60 to 64 atoms): 78 to 377 s each on 16 vCPUs (AMD EPYC, Intel Xeon).", "r²SCAN+rVV10 relaxation of a molecule in the DFT code, with the learned potential PET-MAD choosing the steps (2 atoms): 11 s on 8 vCPUs (AMD EPYC).", "r²SCAN+rVV10 single point of a molecule in the DFT code, with a search for lower electronic states (2 atoms): 17 s on 8 vCPUs (AMD EPYC).", "relaxations with the learned potential PET-MAD and D3(BJ) (62 atoms): 49 s on 8 vCPUs (Intel Xeon).", "search for the step's paths with the learned potential PET-MAD and D3(BJ) (64 atoms): 693 s on 16 vCPUs (Intel Xeon).", "starts for a second search with the learned potential PET-MAD and D3(BJ) (64 atoms): 93 s on 8 vCPUs (Intel Xeon).", "searches for saddles and their ends with a learned potential, and not DFT (64 atoms): 43 s on one shared H100.", "single points on a second search's paths with the learned potential PET-MAD and D3(BJ) (64 atoms): 42 s on 4 vCPUs (AMD EPYC).", "r²SCAN+rVV10 search for saddles and their ends in the DFT code, with the learned potential PET-MAD choosing the steps (64 atoms): 1,152 s on 16 vCPUs (AMD EPYC).", "rev-vdW-DF2 single point of a molecule in the DFT code, with a search for lower electronic states (2 atoms): 9 s on 8 vCPUs (AMD EPYC).", "RPBE single point of a molecule in the DFT code, with a search for lower electronic states (2 atoms): 6 s on 8 vCPUs (AMD EPYC).", "HSE06-D3(BJ) single point of a molecule in the DFT code, with a search for lower electronic states (2 atoms): 12 s on 8 vCPUs (AMD EPYC).", "ωB97M-V single point of a molecule in the DFT code, with a search for lower electronic states (2 atoms): 30 s on 8 vCPUs (AMD EPYC).", "rev-vdW-DF2 single point, with a search for lower electronic states (62 atoms): 81 s on 16 vCPUs (AMD EPYC).", "RPBE single point, with a search for lower electronic states (62 atoms): 54 s on 16 vCPUs (AMD EPYC).", "HSE06-D3(BJ) single point, with a search for lower electronic states (62 atoms): 28 s on one H100.", "ωB97M-V single point, with a search for lower electronic states (62 atoms): 60 s on one H100.", "rev-vdW-DF2 single points on 3 structures in the DFT code, with a search for lower electronic states (64 atoms): 403 s on 16 vCPUs (Intel Xeon).", "RPBE single points on 3 structures in the DFT code, with a search for lower electronic states (64 atoms): 152 s on 16 vCPUs (AMD EPYC).", "HSE06-D3(BJ) single points on 3 structures in the DFT code, with a search for lower electronic states (64 atoms): 74 s on one H100.", "ωB97M-V single points on 3 structures in the DFT code, with a search for lower electronic states (64 atoms): 158 s on one H100.", "r²SCAN+rVV10 force constants by finite differences in the DFT code, 4 runs (62 to 64 atoms): 1,057 to 2,706 s each on 16 vCPUs (AMD EPYC, Intel Xeon).", "r²SCAN+rVV10 force constants by finite differences in the DFT code (2 atoms): 25 s on 8 vCPUs (AMD EPYC)."]}